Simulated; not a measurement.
{"formula": "K2LiBaBr5", "space_group": "Cmc2_1", "property": "Bader charges", "method": {"name": "r²SCAN+rVV10, with Bader's analysis of the density", "program": "our DFT code", "known_error": "In our tests on over 100 crystals, our DFT code's and VASP's mean charges of an element differed by 0.01 e in the median, and by about 0.3 e at most, in perchlorates, where our DFT code's match a calculation with all the electrons."}, "notes": ["Sites are numbered by element in the order of the structure's list, and are given only where an element's atoms differ by 0.05 e or more.", "A Bader charge is not an oxidation state: in a salt it's usually smaller, and in an alloy it also counts how the atoms share the space.", "Our own script averages the atoms' charges, and gives any maximum of the density on a bond between two like atoms of a non-metal or metalloid to those atoms.", "The remaining notes are on the crystal's structure and ground state.", "The gap of a halide in r²SCAN+rVV10 is typically 25 to 35% too narrow, by our tests."], "caution": "The crystal's structure or ground state is in some doubt; see the notes after the results.", "values": {"mean_charges_e": {"K": 0.84, "Li": 0.9, "Ba": 1.57, "Br": -0.83}, "charges_of_unlike_sites_e": {"Br1": -0.86, "Br2": -0.82, "Br3": -0.83, "Br4": -0.81, "Br5": -0.83}, "mean_basin_volumes_Å3": {"K": 21.8, "Li": 3.8, "Ba": 27.1, "Br": 40.8}}, "structure": {"cell": {"a": 4.734, "b": 18.61, "c": 12.656}, "sites": [["K", "4a", 0, 0.1512, 0], ["K", "4a", 0, 0.1894, 0.3044], ["Li", "4a", 0, 0.5, 0.3978], ["Ba", "4a", 0, 0.0972, 0.6325], ["Br", "4a", 0, -0.0182, 0.8455], ["Br", "4a", 0, 0.3401, 0.9724], ["Br", "4a", 0, 0.363, 0.3132], ["Br", "4a", 0, 0.2724, 0.6438], ["Br", "4a", 0, 0.527, 1.0931]], "relaxed_in": "r²SCAN+rVV10", "starting_structure": "a calculated one from the Alexandria database"}, "ground_state": {"method": "r²SCAN+rVV10", "program": "our DFT code", "energy_above_hull_meV_per_atom": 18, "magnetic_order": "none"}, "notes_on_the_results": {"notes": ["The remaining notes are on the crystal's structure and ground state.", "The crystal's relaxation moved far from the starting structure."]}, "run_times": {"this_property": ["Our DFT code, r²SCAN+rVV10 single point with Bader charges (18 atoms, 80 k-points): 16 s on 16 vCPUs (Intel Xeon)."]}}